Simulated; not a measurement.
{"material": "Ca₂N on 6H-SiC(0001)", "family": "contacts to silicon carbide", "design": {"semiconductor": "6H-SiC", "face": "(0001)", "contact": "Ca2N"}, "name": "Ca₂N on 6H-SiC(0001)", "semiconductor": "6H-SiC", "semiconductor_face": "(0001)", "contact": "Ca2N", "contact_structure": "relaxed from COD 2200084", "contact_space_group": "R-3m", "spin": "none, so any magnetic order is left out", "terminating_element": null, "segregated_element": null, "method": "Periodic cells of alternating semiconductor and contact, each with two interfaces and its own orientation of the contact, which takes the strain. The learned potential PET-MAD chose each cell's endings and arrangement. Our DFT code then relaxed all but the semiconductor's middle in r²SCAN (PAW, 480 eV). A barrier joins r²SCAN's Fermi level to the bulk's HSE06 band edges through the electrostatic potential in that middle, with spin–orbit coupling in the valence edge. It is the named face's, and the interface energy is the mean of that face's and the opposite one's. The interface energy is against the bulk semiconductor and the strained contact, whose strain energy is the learned potential's, at the chemical potentials given, which are in the middle of any range that is left free, and against the pure element for any added atoms. That with no reservoir has each cell at the potentials that favour it least, of those that the two crystals allow. A relaxation has settled once its forces are under 0.12 eV/Å and the next step promises under 0.03 eV, or once they are under 0.35 eV/Å and two steps have gained under 0.03 eV.", "check_against_measurements": {"summary": "This method failed its comparison with measurements on such contacts. Against 8 published barriers of cleanly laid or reacted contacts on bare 6H-SiC, it was 0.39 eV off (root mean square), and 0.18 eV too high on average. Seven more, on oxygen-covered 3C-SiC, were 0.71 eV too low. Over all 15, the difference between two contacts was 0.51 eV off, which is worse than the 0.41 eV of predicting none, and had the right sign in only 12 of 23 pairs that differ by 0.2 eV or more. Most compounds, and interface energies, are unchecked. The calculated gaps are 0.11 to 0.14 eV under the measured ones in Hara's thesis (Kyoto University). So these values are this method's, and aren't known to be a real contact's.", "properties": {}}, "notes": ["with one cell, the barrier is that of the arrangement found, and another search could give a different one", "on this polar face the barrier is rough, as the potential's slope in the semiconductor's middle is followed in a straight line to the face", "every interface is clean and at 0 K; the search lets the outer 3 to 4 Å of each crystal mix, which for a reactive metal can take up most or all of the contact, as that may be only 11 Å thick", "the search is short and can miss the lowest arrangement, and the barriers have no image lowering or band bending", "the k-mesh is shifted to leave out the zone's centre, so states at a band's very edge aren't sampled; a negative barrier means that the Fermi level lies in the band, and its size is rough", "VASP supplied the band edges' small steps from the k-mesh to the true extrema, and the spin–orbit shift", "the search could add or remove outer atoms, so the element that meets the contact needn't be the one that usually ends this face"], "electron_barrier_eV": 1.52, "hole_barrier_eV": 1.38, "hse06_band_gap_eV": 2.91, "interface_energy_J_per_m2": 1.56, "interface_energy_with_no_reservoir_J_per_m2": 2.14, "values_are": "means over the cells", "cells_without_a_result": 0, "barrier_standard_error_eV": 0.27, "barrier_standard_error_is": "from the 0.27 eV by which such a contact's cells usually scatter", "chemical_potentials_against_the_elements_eV": {"Si": -0.36, "C": -0.36, "Ca": -0.67, "N": -1.35}, "cells": [{"contact_face": "(0001)", "contact_strains_percent": [-1.1, -1.1], "area_angstrom2": 32.8, "formula": "C36Ca15N9Si37", "electron_barrier_eV": 1.52, "hole_barrier_eV": 1.38, "interface_energy_J_per_m2": 1.56, "rough_electron_barrier_at_the_opposite_face_eV": 2.34, "k_mesh": [6, 6, 1], "largest_force_eV_per_angstrom": 0.071, "relaxation_settled": true, "thickest_mixed_layer_angstrom": 0.2, "contact_atoms": 24, "contact_atoms_over_3.6_angstrom_from_the_semiconductors": 15, "structure_from_the_learned_potential": {"lattice_angstrom": [[6.153, 0.0, 0.0], [-3.077, 5.329, 0.0], [1.534, 2.17, 39.199]], "species": ["Ca", "Ca", "Ca", "N", "N", "N", "Ca", "Ca", "Ca", "C", "C", "C", "C", "Si", "Si", "Si", "Si", "C", "C", "C", "C", "Si", "Si", "Si", "Si", "C", "C", "C", "C", "Si", "Si", "Si", "Si", "C", "C", "C", "C", "Si", "Si", "Si", "Si", "C", "C", "C", "C", "Si", "Si", "Si", "Si", "C", "C", "C", "C", "Si", "Si", "Si", "Si", "C", "C", "C", "C", "Si", "Si", "Si", "Si", "C", "C", "C", "C", "Si", "Si", "Si", "Si", "C", "C", "C", "C", "Si", "Si", "Si", "Si", "N", "N", "N", "Si", "Ca", "Ca", "Ca", "Ca", "Ca", "Ca", "N", "N", "N", "Ca", "Ca", "Ca"], "cartesian_positions_angstrom": [[-0.991, 3.56, -15.115], [2.047, 1.75, -15.116], [5.112, 0.025, -15.116], [3.082, 3.555, -14.102], [3.082, 0.002, -13.986], [0.006, 1.778, -13.977], [-2.109, 5.284, -12.598], [4.101, 1.865, -12.592], [1.108, 3.524, -12.595], [3.074, 3.552, -10.435], [-0.016, 3.555, -10.342], [1.545, 0.897, -10.338], [4.616, 0.875, -10.337], [-0.003, 1.776, -9.849], [3.07, 1.781, -9.824], [1.542, 4.44, -9.824], [-1.544, 4.434, -9.824], [3.08, 1.781, -7.854], [-1.546, 4.442, -7.854], [1.539, 4.434, -7.855], [-0.001, 1.776, -7.853], [3.075, -0.001, -7.272], [6.149, 0.002, -7.265], [1.536, 2.66, -7.265], [-1.536, 2.665, -7.265], [-0.003, 0.0, -5.338], [4.614, 2.665, -5.338], [3.075, -0.0, -5.342], [1.537, 2.663, -5.338], [1.536, 4.44, -4.738], [3.076, 1.776, -4.738], [-1.54, 4.441, -4.738], [-0.002, 1.776, -4.737], [1.538, 4.441, -2.831], [3.077, 1.776, -2.831], [-1.538, 4.441, -2.831], [0.0, 1.776, -2.831], [0.0, 3.553, -2.204], [1.538, 0.888, -2.204], [3.077, 3.553, -2.204], [4.615, 0.888, -2.204], [0.0, 3.553, -0.317], [1.538, 0.888, -0.317], [3.077, 3.553, -0.317], [4.615, 0.888, -0.317], [0.0, 0.0, 0.314], [4.615, 2.664, 0.314], [3.077, 0.0, 0.314], [1.538, 2.664, 0.314], [0.0, 0.0, 2.206], [4.615, 2.664, 2.206], [3.077, 0.0, 2.206], [1.538, 2.664, 2.206], [0.0, 3.553, 2.831], [1.538, 0.888, 2.831], [3.077, 3.553, 2.831], [4.615, 0.888, 2.831], [0.003, 3.555, 4.731], [1.535, 0.885, 4.719], [3.078, 3.552, 4.72], [4.618, 0.889, 4.714], [1.547, 4.448, 5.349], [3.076, 1.77, 5.334], [-1.542, 4.441, 5.355], [-0.002, 1.774, 5.351], [3.07, 1.76, 7.207], [1.556, 4.458, 7.24], [-0.004, 1.78, 7.246], [-1.546, 4.439, 7.252], [1.554, 2.674, 7.836], [4.583, 2.652, 7.863], [0.002, 5.321, 7.874], [0.012, 0.013, 7.906], [1.577, 2.699, 9.688], [4.53, 2.637, 9.742], [0.005, 5.292, 9.75], [0.036, 0.04, 9.895], [0.003, 1.909, 10.271], [1.546, 4.442, 10.414], [-1.494, 4.377, 10.42], [2.987, 1.709, 10.499], [2.692, 1.53, 12.153], [1.488, 4.32, 12.15], [-1.37, 4.128, 12.164], [0.084, 3.153, 12.393], [0.379, 0.533, 12.728], [3.055, 3.146, 13.503], [3.279, 0.087, 13.718], [2.543, 5.831, 17.256], [2.548, 2.276, 17.337], [-0.547, 4.064, 17.328], [0.479, 2.272, 18.551], [3.564, 4.063, 18.576], [0.491, 5.83, 18.609], [1.521, 4.061, 19.814], [-1.576, 5.835, 19.82], [4.603, 2.273, 19.82]]}, "structure_relaxed_in_r2scan": {"lattice_angstrom": [[6.153, 0.0, 0.0], [-3.077, 5.329, 0.0], [1.52, 2.198, 38.98]], "species": ["Ca", "Ca", "Ca", "N", "N", "N", "Ca", "Ca", "Ca", "C", "C", "C", "C", "Si", "Si", "Si", "Si", "C", "C", "C", "C", "Si", "Si", "Si", "Si", "C", "C", "C", "C", "Si", "Si", "Si", "Si", "C", "C", "C", "C", "Si", "Si", "Si", "Si", "C", "C", "C", "C", "Si", "Si", "Si", "Si", "C", "C", "C", "C", "Si", "Si", "Si", "Si", "C", "C", "C", "C", "Si", "Si", "Si", "Si", "C", "C", "C", "C", "Si", "Si", "Si", "Si", "C", "C", "C", "C", "Si", "Si", "Si", "Si", "N", "N", "N", "Si", "Ca", "Ca", "Ca", "Ca", "Ca", "Ca", "N", "N", "N", "Ca", "Ca", "Ca"], "cartesian_positions_angstrom": [[-0.982, 3.566, -15.09], [2.047, 1.752, -15.089], [5.113, 0.036, -15.089], [3.086, 3.561, -14.069], [3.085, 0.009, -13.924], [0.009, 1.785, -13.931], [-2.104, 5.284, -12.567], [4.098, 1.865, -12.563], [1.107, 3.532, -12.566], [3.074, 3.553, -10.434], [-0.015, 3.557, -10.311], [1.546, 0.897, -10.303], [4.615, 0.875, -10.304], [-0.002, 1.777, -9.825], [3.068, 1.789, -9.788], [1.551, 4.439, -9.788], [-1.548, 4.426, -9.79], [3.081, 1.781, -7.847], [-1.547, 4.444, -7.848], [1.537, 4.433, -7.847], [-0.002, 1.776, -7.842], [3.076, -0.0, -7.256], [6.149, -0.0, -7.25], [1.538, 2.662, -7.249], [-1.538, 2.667, -7.249], [-0.003, 0.001, -5.337], [4.616, 2.666, -5.336], [3.076, -0.0, -5.342], [1.538, 2.662, -5.336], [1.536, 4.44, -4.727], [3.077, 1.776, -4.727], [-1.539, 4.442, -4.727], [-0.001, 1.776, -4.726], [1.538, 4.441, -2.831], [3.077, 1.776, -2.831], [-1.538, 4.441, -2.831], [0.0, 1.776, -2.831], [0.0, 3.553, -2.204], [1.538, 0.888, -2.204], [3.077, 3.553, -2.204], [4.615, 0.888, -2.204], [0.0, 3.553, -0.317], [1.538, 0.888, -0.317], [3.077, 3.553, -0.317], [4.615, 0.888, -0.317], [0.0, 0.0, 0.314], [4.615, 2.664, 0.314], [3.077, 0.0, 0.314], [1.538, 2.664, 0.314], [0.0, 0.0, 2.206], [4.615, 2.664, 2.206], [3.077, 0.0, 2.206], [1.538, 2.664, 2.206], [0.0, 3.553, 2.831], [1.538, 0.888, 2.831], [3.077, 3.553, 2.831], [4.615, 0.888, 2.831], [0.002, 3.558, 4.734], [1.534, 0.888, 4.721], [3.077, 3.553, 4.721], [4.618, 0.892, 4.716], [1.547, 4.452, 5.348], [3.076, 1.773, 5.336], [-1.543, 4.444, 5.353], [-0.002, 1.777, 5.351], [3.071, 1.764, 7.213], [1.555, 4.461, 7.242], [-0.003, 1.785, 7.251], [-1.544, 4.444, 7.253], [1.556, 2.68, 7.84], [4.583, 2.658, 7.864], [0.004, 5.325, 7.876], [0.013, 0.016, 7.902], [1.576, 2.707, 9.695], [4.534, 2.644, 9.746], [0.008, 5.3, 9.754], [0.036, 0.046, 9.905], [0.003, 1.914, 10.263], [1.546, 4.447, 10.418], [-1.491, 4.382, 10.419], [2.992, 1.714, 10.49], [2.704, 1.531, 12.158], [1.474, 4.303, 12.168], [-1.352, 4.121, 12.173], [0.089, 3.154, 12.395], [0.37, 0.532, 12.668], [3.084, 3.157, 13.477], [3.278, 0.107, 13.721], [2.542, 5.786, 17.255], [2.527, 2.235, 17.322], [-0.56, 4.022, 17.294], [0.474, 2.24, 18.527], [3.558, 4.022, 18.57], [0.476, 5.79, 18.568], [1.503, 4.025, 19.796], [-1.58, 5.794, 19.808], [4.589, 2.236, 19.796]]}}], "notes_on_the_results": {"notes": ["the search could add or remove atoms at the chemical potentials given, as if from a reservoir, and the interface energy includes what that gained; had the two crystals been their only source, with pure elements left over, the same cells would give 2.14 J/m², or less if those elements reacted in turn"]}, "run_times": ["structure search with the learned potential PET-MAD (97 atoms): 729 s on 16 vCPUs (AMD EPYC).", "r²SCAN relaxation in our DFT code (97 atoms): 155 s on 16 vCPUs (Intel Xeon).", "r²SCAN single point in our DFT code (97 atoms): 527 s on 16 vCPUs (Intel Xeon)."]}